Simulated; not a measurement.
{"title": "the first reaction of Cl₂ near the Ge–Ge back bond of (*Ge)₂GeF₂, on Ge(111), with one F on each top Ge atom (after 1 F₂)", "sort": "an etchant's first reaction at a bond", "process": "chemical etching, by neutral molecules or atoms in a vacuum, with no ions, light or solvent", "equation": "the surface + Cl₂(g) → Cl (on its neighbour Ge37) + Cl (on the site's own Ge46), with the surface's Ge37–Ge46 (the named bond) parted", "notation": "A star marks an atom that is bound to the rest of the solid, a dot a dangling bond, and (g) one molecule or atom in the gas.", "surface": "Ge(111), with one F on each top Ge atom. It was made from the H-ended face, with F in place of each H. The surface had already been through (*Ge)₃GeF + F₂(g) → (*Ge)₂GeF₂ + *GeF. Each earlier step gave the lowest such product that a search found, whatever its barrier.", "molecules": ["Cl₂, chlorine"], "method": {"slab": "The slab was cut from the bulk crystal, with 3 bilayers and an H-capped back. The lowest bilayer and its H are held. For this record DFT relaxed all but the 27 held atoms of the slab's 74 (Ge₅₄H₉F₁₁), in a periodic cell of 12.00 by 12.00 Å at 120° (1.25 nm²) that is 27.5 Å high.", "dft": "Plane-wave PAW DFT, with a cutoff of 570 eV (around which the plane waves fade out), a 2×2 mesh of k-points shifted from Γ by 0.5 and 0.5 of a step, Gaussian smearing of 0.01 eV and a dipole correction. Each gas is one molecule in a box, at the same cutoff. Structures were converged on r²SCAN+rVV10's own forces, to 0.03 eV/Å unless a doubt says otherwise, by our optimiser, in which a learned potential only chooses the next point. Each energy is then a single point with a search for lower electronic states, magnetic ones included. The values in HSE06-D3(BJ), rev-vdW-DF2 and RPBE are such single points on r²SCAN+rVV10's structures, and not those methods' own minima or saddles. RPBE has no dispersion term, so can put a state that dispersion binds, as it does a large adsorbed molecule, far too high.", "search": "Paths were searched with the potential PET-MAD (PET-MAD-S 1.6, learned from r²SCAN without spin), with D3(BJ) added. From 5 choices of reacting atoms it relaxed 112 poses with the bonds half made, tried to climb from 20 of them to saddles, and drove the bonds from 10 other starts, and found 10 paths, repeats included. The choices were of these sorts: end on; side on. 6 of the lowest paths were then tried in DFT. The record gives one that runs downhill from the gas if there is one, and otherwise the lowest, preferring those without side reactions. Each saddle has a negative curvature in DFT, and was followed down on both sides. A lower path, or another reaction altogether, may exist. Any barrier between the gas and the path's start wasn't searched for in DFT. Beside those counts, a second search from 40 new starts, with another learned potential, offered DFT no further path. Paths that begin after some other reaction were refused. That was so for 3 of the first search's tries, so another reaction may come first.", "clusters": "A value “on a cluster” is the slab's in HSE06-D3(BJ), plus the named method's less HSE06-D3(BJ)'s on H15Cl2F3Ge7, which is cut from each structure around the reacting atoms, with H on its 15 cut bonds. A gas is its own cluster. Those runs are the DFT code's, all-electron and scalar-relativistic, with the functionals in x2c-TZVPPall with added diffuse functions, and with no counterpoise correction. Whatever the cluster leaves out, such as most of a molecule's binding by dispersion, stays the hybrid's. As a test of the cut, the change from r²SCAN+rVV10 to HSE06-D3(BJ) in the barrier differs by 0.06 eV between cluster and slab, or 9% of that value.", "zero_point_terms": "They are harmonic, from the vibrations of 8 atoms at and around the reacting bonds, with all the others held.", "warnings": "The optimiser's points go through the program's interface for dynamics, which can warn of a trajectory's energy whenever the search jumps to an unrelated structure. A real change of electronic state at a given structure shows against its single point, and is then listed as a doubt."}, "known_errors": ["Where 17 saddles from the same search were set against experiments, mostly for small molecules on silicon and metals, r²SCAN+rVV10's energy from the gas was off by 0.38 eV on average (70% of their mean size), and too low in 16. Against seven measured activation energies of eliminations from silanes, halodisilanes and germanes in the gas, r²SCAN+rVV10 with zero-point terms was off by 0.18 eV on average (8%), and missed our mark on the changes between like reactions (0.28 eV off, or about 100% of their mean size). On those molecules ωB97M-V (7%) and CCSD(T) (5%) met our marks. The highest step of one atom's removal didn't predict the measured activation energies of eight whole etches of Si and SiO₂, and missed our mark. Three of those, all by halogens or their atoms, had a stage for which no path to a stable product was found, and the other five were off by 0.8 eV on average (about 80%).", "In a random 44 steps with a whole barrier, a harder search from another seed moved that by a mean 0.04 eV (3%), and lowered no highest saddle by over 0.05 eV, but in two it found only a barrier 0.3 or 0.5 eV (5 or 48%) higher. Of eight with a partial or stray path, it lowered one by 1.05 eV (75% of those barriers' mean). Of 11 with no barrier, it gave a saddle in one. ", "Energies are electronic ones, extrapolated to no smearing, with no zero-point, thermal or entropy terms and no spin–orbit coupling. They hold for this slab and coverage, and the slab's size wasn't varied for this case.", "A surface that earlier steps prepared may not be in its lowest form. ", "Only this bond was searched, so the etchant may react more easily at another. "], "doubts": ["In the surface before the step F74 lies 1.8 Å under Ge46, where it may not get directly from the gas.", "Some of these results are doubtful; see the notes after them."], "reacting_bonds": {"mechanism_searched": "A search for the cleavage of just this bond found no path from the whole etchant and surface. So this one asked only for one Cl–Cl bond's parting beside it, and the equation tells what followed. A further try then did find a path for that cleavage, which has a record of its own.", "how_the_search_began": "end on", "bonds_to_break": ["Cl75–Cl76"], "pairs_that_the_search_drew_together": ["Ge46–Cl75"]}, "outcome": "One saddle was found on the path.", "values": [{"quantity": "barrier", "definition": "The energy of the saddle less that of the path's start.", "eV": {"r²SCAN+rVV10": 0.66, "HSE06-D3(BJ)": 0.98, "rev-vdW-DF2": 0.5, "RPBE": 0.69, "ωB97M-V on a cluster": 1.52}, "agreement": "The slab's 3 methods with dispersion span 0.48 eV, or 73% of r²SCAN+rVV10's value.", "zero_point_term_to_add_eV": {"r²SCAN+rVV10": -0.01}}, {"quantity": "saddle's energy from the gas", "definition": "The energy of the saddle less that of the reactants apart. It's negative where the saddle lies below the gas's level.", "eV": {"r²SCAN+rVV10": 0.41, "HSE06-D3(BJ)": 0.76, "rev-vdW-DF2": 0.32, "RPBE": 0.95, "ωB97M-V on a cluster": 1.3}, "agreement": "The slab's 3 methods with dispersion agree on the sign, and span 0.44 eV, or 107% of r²SCAN+rVV10's value. RPBE, without dispersion, has the same sign as r²SCAN+rVV10.", "zero_point_term_to_add_eV": {"r²SCAN+rVV10": 0.01}}, {"quantity": "reverse barrier", "definition": "The energy of the saddle less that of the path's end.", "eV": {"r²SCAN+rVV10": 2.1, "HSE06-D3(BJ)": 2.22, "rev-vdW-DF2": 1.8, "RPBE": 1.75, "ωB97M-V on a cluster": 2.79}, "agreement": "The slab's 3 methods with dispersion span 0.42 eV, or 20% of r²SCAN+rVV10's value.", "zero_point_term_to_add_eV": {"r²SCAN+rVV10": -0.02}}, {"quantity": "largest rise", "definition": "Each method's own largest rise from one state to a later one, between the reactants and the products, among the states that it calculated. In r²SCAN+rVV10 it's from the path's start to the saddle.", "eV": {"r²SCAN+rVV10": 0.66, "HSE06-D3(BJ)": 0.98, "rev-vdW-DF2": 0.5, "RPBE": 0.95, "ωB97M-V on a cluster": 1.52}, "agreement": "The slab's 3 methods with dispersion span 0.48 eV, or 73% of r²SCAN+rVV10's value.", "zero_point_term_to_add_eV": {"r²SCAN+rVV10": -0.01}}, {"quantity": "adsorption energy", "definition": "The energy of the path's start less that of the reactants apart. It's negative where the gas binds, before it reacts. Only places near the reacting sites were searched.", "eV": {"r²SCAN+rVV10": -0.26, "HSE06-D3(BJ)": -0.22, "rev-vdW-DF2": -0.17, "RPBE": 0.26, "ωB97M-V on a cluster": -0.22}, "agreement": "The slab's 3 methods with dispersion agree on the sign, and span 0.09 eV, or 35% of r²SCAN+rVV10's value. RPBE, without dispersion, has the opposite sign to r²SCAN+rVV10.", "zero_point_term_to_add_eV": {"r²SCAN+rVV10": 0.02}}, {"quantity": "reaction energy", "definition": "The energy of the path's end less that of the reactants apart. It's negative where the step releases energy. The product is the minimum in which this path ends, and may not be the lowest.", "eV": {"r²SCAN+rVV10": -1.7, "HSE06-D3(BJ)": -1.45, "rev-vdW-DF2": -1.48, "RPBE": -0.8, "ωB97M-V on a cluster": -1.49}, "agreement": "The slab's 3 methods with dispersion agree on the sign, and span 0.25 eV, or 15% of r²SCAN+rVV10's value. RPBE, without dispersion, has the same sign as r²SCAN+rVV10.", "zero_point_term_to_add_eV": {"r²SCAN+rVV10": 0.03}}], "rate_constants": {"about": "log₁₀ of rates in s⁻¹ over one saddle at one site, by harmonic transition-state theory. Each takes its method's energies, and r²SCAN+rVV10's quantum vibrations of the atoms that the zero-point terms cover, with those under 50 cm⁻¹ raised to that. The spread is that of the methods with dispersion. It isn't the whole error, since tunnelling, other paths, anharmonic motion and the other atoms' entropy are left out. None is given where a barrier is too low for the theory, or from a molecule that the method binds by under 3kT. They haven't been checked against measurements, and aren't rates of growth or etching.", "tables": [{"of": "From the gas over the saddle. It's for a free site and an ideal gas at 1 Torr, and holds while adsorbed molecules mostly desorb again. None is given where they would mostly fill the site.", "rates": [{"celsius": 25, "log10_per_second": {"r²SCAN+rVV10": -5.2, "HSE06-D3(BJ)": -11.3, "rev-vdW-DF2": -3.8, "RPBE": -14.5, "ωB97M-V on a cluster": -20.4}, "spread_in_decades": 16.6}, {"celsius": 250, "log10_per_second": {"r²SCAN+rVV10": -1.9, "HSE06-D3(BJ)": -5.4, "rev-vdW-DF2": -1.1, "RPBE": -7.2, "ωB97M-V on a cluster": -10.6}, "spread_in_decades": 9.5}, {"celsius": 600, "log10_per_second": {"r²SCAN+rVV10": 0.0, "HSE06-D3(BJ)": -2.1, "rev-vdW-DF2": 0.4, "RPBE": -3.2, "ωB97M-V on a cluster": -5.2}, "spread_in_decades": 5.6}]}, {"of": "From the path's start over the saddle. The molecule can desorb instead, so this doesn't rank gases by how readily they react.", "rates": [{"celsius": 25, "log10_per_second": {"r²SCAN+rVV10": 1.0, "HSE06-D3(BJ)": -4.3, "rev-vdW-DF2": 3.8, "RPBE": null, "ωB97M-V on a cluster": -13.5}, "spread_in_decades": 17.3}, {"celsius": 250, "log10_per_second": {"r²SCAN+rVV10": 5.8, "HSE06-D3(BJ)": 2.7, "rev-vdW-DF2": 7.4, "RPBE": null, "ωB97M-V on a cluster": -2.5}, "spread_in_decades": 9.9}, {"celsius": 600, "log10_per_second": {"r²SCAN+rVV10": 8.3, "HSE06-D3(BJ)": null, "rev-vdW-DF2": null, "RPBE": null, "ωB97M-V on a cluster": null}}]}, {"of": "Backwards from the path's end over the saddle.", "rates": [{"celsius": 25, "log10_per_second": {"r²SCAN+rVV10": -22.6, "HSE06-D3(BJ)": -24.5, "rev-vdW-DF2": -17.5, "RPBE": -16.6, "ωB97M-V on a cluster": -34.2}, "spread_in_decades": 16.7}, {"celsius": 250, "log10_per_second": {"r²SCAN+rVV10": -7.3, "HSE06-D3(BJ)": -8.4, "rev-vdW-DF2": -4.4, "RPBE": -3.9, "ωB97M-V on a cluster": -14.0}, "spread_in_decades": 9.6}, {"celsius": 600, "log10_per_second": {"r²SCAN+rVV10": 0.8, "HSE06-D3(BJ)": 0.1, "rev-vdW-DF2": 2.5, "RPBE": 2.8, "ωB97M-V on a cluster": -3.2}, "spread_in_decades": 5.7}]}]}, "states": {"about": "All of these are r²SCAN+rVV10's, unless a key names another method. An atom's number is its place in the cell, and a bonded neighbour is any atom within about 1.3 times the sum of the covalent radii, which at a saddle can be a mere contact. Energies count from the surface before the step, with any arriving gas far away. An imaginary wavenumber is from DFT's curvature along a direction that the optimiser's model gave, so its size is a lower limit. Bader's charges are left out where their basins were doubtful, and on a slab with covalent bonds between like atoms, where their signs can mislead. Löwdin's are on another scale, and are too positive by the electrons that their orbitals miss, as their mean shows. A slab's gap and edges are those of the whole thin slab at its k-points, surface states and underside included, so they aren't the material's own. Those points omit Γ, so they can overstate even the slab's gap, and serve only to compare states. Where a molecule has no bound empty level, its LUMO is a state of its box. The dipole is the whole cell's, and is positive where its positive end is on top.", "in_order": [{"state": "the surface before the step", "is": "a minimum", "bonded_neighbours_Å": {"Ge46": "F64 1.73, F73 1.75, F74 2.31, Ge37 2.43, Ge40 2.43"}, "loewdin_charges_e": {"Ge46": 1.14, "mean of all atoms": 0.03}, "gap_eV": {"r²SCAN+rVV10": 1.49, "HSE06-D3(BJ)": 1.86}, "band_edges_from_the_vacuum_eV": {"r²SCAN+rVV10": {"highest_filled": -7.54, "lowest_empty": -6.05}, "HSE06-D3(BJ)": {"highest_filled": -7.86, "lowest_empty": -6.0}}, "dipole_e_Å": -1.97}, {"state": "the arriving gas", "is": "a molecule of Cl₂", "lengths_Å": {"Cl75–Cl76": 1.99}, "bonded_neighbours_Å": {"Cl75": "Cl76 1.99", "Cl76": "Cl75 1.99"}, "loewdin_charges_e": {"Cl75": 0.05, "Cl76": 0.05, "mean of all atoms": 0.05}, "homo_lumo_gap_eV": {"r²SCAN+rVV10": 3.47, "HSE06-D3(BJ)": 4.75}}, {"state": "the path's start", "is": "a minimum", "energy_eV": -0.26, "lengths_Å": {"Cl75–Cl76": 1.99, "Ge46–Cl75": 3.69}, "bonded_neighbours_Å": {"Ge46": "F64 1.73, F73 1.75, F74 2.32, Ge40 2.43, Ge37 2.44", "Cl75": "Cl76 1.99", "Cl76": "Cl75 1.99"}, "loewdin_charges_e": {"Ge46": 1.12, "Cl75": 0.06, "Cl76": 0.05, "mean of all atoms": 0.03}, "gap_eV": {"r²SCAN+rVV10": 1.49, "HSE06-D3(BJ)": 1.85}, "dipole_e_Å": -1.88}, {"state": "the saddle", "is": "a saddle", "energy_eV": 0.41, "lengths_Å": {"Cl75–Cl76": 2.26, "Ge46–Cl75": 2.28}, "imaginary_wavenumber_per_cm": 60, "bonded_neighbours_Å": {"Ge46": "F64 1.71, F73 1.75, Cl75 2.28, Ge40 2.45", "Cl75": "Cl76 2.26, Ge46 2.28, Ge37 2.69", "Cl76": "Cl75 2.26"}, "loewdin_charges_e": {"Ge46": 1.19, "Cl75": 0.17, "Cl76": -0.16, "mean of all atoms": 0.03}, "gap_eV": {"r²SCAN+rVV10": 1.18, "HSE06-D3(BJ)": 1.57}, "dipole_e_Å": -2.08, "other_bonds_since_the_reactants": "Ge37–Cl75 formed, and Ge37–Ge46 parted"}, {"state": "the path's end", "is": "a minimum", "energy_eV": -1.7, "lengths_Å": {"Cl75–Cl76": 3.28, "Ge46–Cl75": 2.91}, "bonded_neighbours_Å": {"Ge46": "F73 1.74, F64 1.74, Cl76 2.11, Ge40 2.49", "Cl75": "Ge37 2.22", "Cl76": "Ge46 2.11"}, "loewdin_charges_e": {"Ge46": 1.21, "Cl75": -0.14, "Cl76": -0.13, "mean of all atoms": 0.03}, "gap_eV": {"r²SCAN+rVV10": 1.33, "HSE06-D3(BJ)": 1.74}, "dipole_e_Å": -1.89, "other_bonds_since_the_reactants": "Ge37–Cl75 and Ge46–Cl76 formed, and Ge37–Ge46 and Ge46–F74 parted"}]}, "structures": {"about": "Positions in Å of the reacting groups and the atoms that hold them, with the vacuum along +z. The minima and saddles are r²SCAN+rVV10's. The slab is periodic in its plane, so two bonded atoms may be printed a cell apart.", "the path's start": "Ge37 1.98 8.20 14.23; Ge40 6.05 8.26 14.16; Ge46 4.05 7.62 15.38; F64 4.07 8.58 16.82; F73 4.21 5.99 16.00; F74 4.04 6.27 13.50; Cl75 1.80 6.41 18.03; Cl76 3.41 5.76 19.01", "the saddle": "Ge37 2.06 8.09 14.31; Ge40 6.10 8.35 14.14; Ge46 4.65 7.49 15.92; F64 5.05 8.37 17.33; F73 5.36 5.91 16.21; F74 4.17 6.25 13.84; Cl75 2.58 6.87 16.65; Cl76 2.47 5.94 18.70", "the path's end": "Ge37 1.79 8.15 14.17; Ge40 6.05 8.30 14.38; Ge46 5.28 7.81 16.69; F64 6.85 8.33 17.21; F73 5.42 6.08 16.78; F74 4.64 6.28 13.82; Cl75 2.69 6.86 15.74; Cl76 4.03 8.56 18.21"}, "notes_on_the_results": {"doubts": ["By the path's end, Ge37–Ge46 and Ge46–F74 parted too. The search didn't ask for that, and the energies include it."]}, "run_times": ["r²SCAN+rVV10 relaxation, with the learned potential PET-MAD choosing the steps, 13 runs (72 to 76 atoms): 61 to 192 s each on 16 vCPUs (AMD EPYC, Intel Xeon).", "r²SCAN+rVV10 single point, with a search for lower electronic states, 19 runs (72 to 76 atoms): 102 to 514 s each on 16 vCPUs (AMD EPYC, Intel Xeon, Intel Xeon 6975P-C, Intel Xeon Platinum 8488C).", "search for the lowest product with the learned potential PET-MAD and D3(BJ), 2 runs (74 to 76 atoms): 159 to 300 s each on 16 vCPUs (AMD EPYC).", "r²SCAN+rVV10 relaxation of a molecule in the DFT code, with the learned potential PET-MAD choosing the steps, 2 runs (2 atoms): 16 to 18 s each on 8 vCPUs (AMD EPYC).", "r²SCAN+rVV10 single point of a molecule in the DFT code, with a search for lower electronic states, 2 runs (2 atoms): 18 s each on 8 vCPUs (AMD EPYC).", "relaxations with the learned potential PET-MAD and D3(BJ) (74 atoms): 151 s on 8 vCPUs (AMD EPYC).", "search for the step's paths with the learned potential PET-MAD and D3(BJ), 2 runs (76 atoms): 2,108 to 2,372 s each on 16 vCPUs (AMD EPYC, Intel Xeon).", "starts for a second search with the learned potential PET-MAD and D3(BJ), 2 runs (76 atoms): 252 to 356 s each on 8 vCPUs (AMD EPYC).", "searches for saddles and their ends with a learned potential, and not DFT, 2 runs (76 atoms): 60 to 180 s each on one shared H100.", "rev-vdW-DF2 single point of a molecule in the DFT code, with a search for lower electronic states (2 atoms): 14 s on 8 vCPUs (AMD EPYC).", "RPBE single point of a molecule in the DFT code, with a search for lower electronic states (2 atoms): 6 s on 8 vCPUs (AMD EPYC).", "HSE06-D3(BJ) single point of a molecule in the DFT code, with a search for lower electronic states (2 atoms): 15 s on 8 vCPUs (AMD EPYC).", "rev-vdW-DF2 single point, with a search for lower electronic states, 4 runs (74 to 76 atoms): 92 to 206 s each on 16 vCPUs (AMD EPYC, Intel Xeon).", "RPBE single point, with a search for lower electronic states, 4 runs (74 to 76 atoms): 73 to 564 s each on 16 vCPUs (AMD EPYC, Intel Xeon).", "HSE06-D3(BJ) single point, with a search for lower electronic states, 3 runs (74 to 76 atoms): 26 to 28 s each on one H100.", "r²SCAN+rVV10 force constants by finite differences in the DFT code, 9 runs (74 to 76 atoms): 584 to 2,703 s each on 16 vCPUs (AMD EPYC, Intel Xeon, Intel Xeon Platinum 8488C).", "r²SCAN+rVV10 force constants by finite differences in the DFT code (2 atoms): 26 s on 8 vCPUs (AMD EPYC).", "r²SCAN+rVV10 search for saddles and their ends in the DFT code, with the learned potential PET-MAD choosing the steps (76 atoms): 11,311 s on 16 vCPUs (AMD EPYC).", "HSE06-D3(BJ) single point, with a search for lower electronic states (74 atoms): 1,448 s on 16 vCPUs (Intel Xeon).", "rev-vdW-DF2 single points on 3 structures in the DFT code, with a search for lower electronic states, 2 runs (76 atoms): 355 to 636 s each on 16 vCPUs (AMD EPYC, Intel Xeon).", "RPBE single points on 3 structures in the DFT code, with a search for lower electronic states, 2 runs (76 atoms): 258 to 308 s each on 16 vCPUs (AMD EPYC, Intel Xeon).", "HSE06-D3(BJ) single points on 3 structures in the DFT code, with a search for lower electronic states, 2 runs (76 atoms): 71 to 73 s each on one H100.", "single points of a molecule or a capped cluster in HSE06-D3(BJ), ωB97M-V, r²SCAN+rVV10, in a triple-zeta basis, in the DFT code, 2 runs (2 to 25 atoms): 4 to 104 s each on 8 vCPUs (AMD EPYC, Intel Xeon).", "single points of a molecule or a capped cluster in HSE06-D3(BJ), ωB97M-V, r²SCAN+rVV10, in a triple-zeta basis, in the DFT code, 3 runs (27 atoms): 46 to 97 s each on 16 vCPUs (Intel Xeon).", "search for open lines to the bond with the learned potential PET-MAD and D3(BJ) (76 atoms): 499 s on 16 vCPUs (AMD EPYC).", "r²SCAN+rVV10 search for a direct attack in the DFT code, with the learned potential PET-MAD choosing the steps (76 atoms): 967 s on 16 vCPUs (Intel Xeon).", "first guesses at the step's saddles with the learned potential PET-MAD and D3(BJ) (76 atoms): 437 s on 16 vCPUs (AMD EPYC).", "relaxations with a learned potential, and not DFT (76 atoms): 19 s on one shared H100.", "search for an intact product with the learned potential PET-MAD and D3(BJ) (76 atoms): 364 s on 16 vCPUs (AMD EPYC).", "ωB97M-V single point, with a search for lower electronic states, 2 runs (74 to 76 atoms): 60 to 62 s each on one H100.", "ωB97M-V single point of a molecule in the DFT code, with a search for lower electronic states (2 atoms): 20 s on 8 vCPUs (AMD EPYC).", "ωB97M-V single points on 3 structures in the DFT code, with a search for lower electronic states (76 atoms): 493 s on one H100."]}